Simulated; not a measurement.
{"formula": "K2O", "space_group": "Fm-3m", "property": "infrared spectrum", "method": {"name": "r²SCAN, from the harmonic vibrations at Γ and the Born charges", "program": "dft", "known_error": "In our tests of r²SCAN on 200 measured infrared and Raman lines of 41 crystals, half of the frequencies were within 1.6% and nine in ten within 7%, soft ones worst, but no intensity was compared with a measurement."}, "notes": ["By symmetry, the optical modes are T2g, seen in Raman spectra alone; and T1u, seen in infrared spectra alone.", "Only a few kinds of bond are examined in naming a mode's motion, so it may also stretch others.", "The lines are at their harmonic, transverse frequencies. Stability away from Γ wasn't calculated. Intensities are areas, averaged over directions and for a mole of the formula as it's written. A relative one has the largest as 100, and is null where symmetry forbids the line. Only the main shares of the kinetic energy are given.", "The remaining notes are on the crystal's structure and ground state.", "The gap in r²SCAN is typically 20 to 30% too narrow, by our tests."], "values": {"infrared_active_lines": 1, "strongest_line_cm-1": 215, "its_intensity_km_per_mol": 887, "total_intensity_km_per_mol": 887, "highest_polar_longitudinal_frequency_cm-1": 354, "lines": [{"frequency_cm-1": 157, "symmetry": "T2g", "relative_intensity": null, "raman_active": true, "kinetic_energy": "K 100%"}, {"frequency_cm-1": 215, "symmetry": "T1u", "relative_intensity": 100, "raman_active": false, "kinetic_energy": "O 83%, K 17%", "motion": "stretches K–O"}]}, "structure": {"cell": {"a": 6.363}, "sites": [["K", "8c", 0.25, 0.25, 0.25], ["O", "4a", 0, 0, 0]], "relaxed_in": "r²SCAN", "starting_structure": "a measured one from the Crystallography Open Database"}, "ground_state": {"method": "r²SCAN", "program": "dft", "energy_above_hull_meV_per_atom": 0, "magnetic_order": "none"}, "notes_on_the_results": {"notes": ["The Born charges, as means over directions and each element's atoms, are 1.00 for K and −2.01 for O. A flat surface's strongest phonon polariton, at which the permittivity is −1, lies at 324 cm⁻¹."]}, "run_times": {"this_property": ["r²SCAN DFPT Γ-point phonons, permittivity and Born charges with their ground state (3 atoms, 6×6×6 k-mesh, further k-points of its own for the field's response): 11 s on 4 vCPUs (AMD EPYC)."]}}